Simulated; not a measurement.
{"material": "amorphous ZnSnO₃", "defect": "Hf in place of Sn", "method": "These results are calculated by density functional theory, in the hybrid HSE06 unless a key names another functional. The film is modelled by 6 periodic cells, with no surface, which were chosen from 8 for a low energy and a wide gap. First the learned potential PET-MAD-S 1.6 quenched them from the melt at about 60 K/ps, with springs to keep hot anions from pairing. r²SCAN then aged each by keeping whichever of over 100 local disturbances lowered it, and r²SCAN+rVV10 relaxed it to zero stress. Plain r²SCAN then relaxed its atoms once more. Each site is a random Sn atom of a cell. The film only relaxes about the defect, and isn't melted or annealed with it, so an impurity that was there during growth may be bonded otherwise. Our plane-wave PAW DFT code relaxed each charge at fixed volume and spin, first in r²SCAN (500 eV) from distorted starts and from the neighbouring charges' structures, and then in HSE06 (450 eV) from the best of those, at the k-point (¼, ¼, ¼), with Γ too for the band edges. Spin–orbit coupling and zero-point motion are left out. Charged cells have Kumagai and Oba's correction, and vertical levels that of Gake et al., both in our own code, with the film's dielectric constants from perturbation theory in r²SCAN, at Γ in one to three of its cells.", "known_error": "In our tests, mostly on vacancies, H and main-group guests in oxides and nitrides, a site's thermodynamic level in HSE06 moved by 0.05 eV in VASP at the same structures (root mean square), by 0.2 in a cell four times as large, and by 0.2 with 60% more starts, which moved a mean of six sites by 0.1. Most hardly moved, and a few by 1 eV or more. Those starts moved HSE06's vertical levels by 0.4 eV, and formation energies in both HSE06 and r²SCAN by 0.2, apart from two sites in Si₃N₄. Where we compared them, HSE06's gaps of such cells lay from about 1.5 eV under measured ones (SiO₂ and AlN) to about 1 over (Nb₂O₅), so whether a level near an edge is in a real film's gap isn't settled.", "check_against_measurements": "In HSE06, eleven vertical levels in amorphous oxides were 0.9 eV from measured absorption, photoemission and detrapping energies (root mean square), which misses our bar of 0.6, though an absorption also has the attraction that these leave out. The error in a change was 1.2 eV, against 2.1 for predicting none. HSE06's thermodynamic levels in two silicate glasses failed against redox potentials in melts: under 80% of pairs were in order, and changes were worse than predicting none. A melt compensates each charge and these cells don't, and the errors follow the defect's charge, by about 1 eV for each unit.", "definitions": "A level is the Fermi level at which two relaxed charges are equal in energy, whatever barrier lies between them. A vertical level keeps the atoms of its first charge, and has no attraction between electron and hole. Each method's edges are its own highest filled and lowest empty levels of the same cell with nothing added. They can be tail states, and they and the film's own traps can lie on the miscoordinated atoms that a fast quench leaves. U is the level at which a charge gains an electron less that at which it loses one. It is given only at sites where every carrier is on or beside the defect, and the spin on the Hf changes in both steps with no bond between anions made or broken, so its mean needn't be the difference of the mean levels. A carrier counts as spread if under about half of it lies in a sphere of 15 atoms' volume. So small a cell can't hold a shallow, hydrogen-like state. A state with no unpaired electron is spin-restricted. Each method has its own state of each charge, which is the lowest that it found, except that one with a spread carrier has to be 0.7 eV lower to count, and one with a carrier trapped elsewhere 0.5 eV. Charges that weren't tried can be lower, as the film itself can trap further carriers. A bond is any contact within 0.45 Å of the covalent radii's sum that no third atom bridges at over 80°. Formation energies have the Fermi level at the method's own valence edge, and exchange atoms with hcp Hf and grey Sn. They leave out what the glass itself gained, where undoing the defect shows a gain. If the Hf held all the change, its formal valence would be the charge plus 4. An atom's spin or share is that in its Voronoi cell.", "charges_tried": ["+1", "0", "−1"], "site": "4 of 6", "place_angstrom": [7.85, 5.16, 8.32], "bonds_of_the_Sn_that_was_there_in_r2scan": "O at 2.03, O at 2.04, O at 2.04, O at 2.07, O at 2.10, O at 2.11 Å", "the_host_cells_atoms_by_number_of_bonds_in_r2scan": {"O": {"2": 1, "3": 41, "4": 21}, "Sn": {"5": 6, "6": 15}, "Zn": {"3": 2, "4": 13, "5": 5, "6": 1}}, "structure_before_relaxing_made_from_the_r2scan_host": {"lattice_angstrom": [[10.878, 0.006, -0.156], [0.005, 10.866, -0.196], [-0.155, -0.196, 11.021]], "positions_angstrom": {"O1": [0.79, 6.66, 10.83], "O2": [1.73, 5.79, 3.19], "O3": [7.21, 0.14, 10.57], "O4": [5.81, 7.88, 1.13], "O5": [3.27, 4.72, 0.95], "O6": [8.1, 3.41, 1.06], "O7": [7.41, 4.2, 3.84], "O8": [0.83, 9.95, 6.44], "O9": [6.06, 5.36, 0.5], "O10": [10.7, 8.04, 2.7], "O11": [5.82, 1.5, 4.81], "O12": [10.4, 9.46, -0.04], "O13": [7.5, 3.48, 9.47], "O14": [6.75, 4.44, 6.76], "O15": [9.87, 5.52, 4.72], "O16": [2.96, 7.8, 2.01], "O17": [8.99, 9.56, 7.73], "O18": [9.81, 4.6, 7.81], "O19": [7.84, 8.43, 10.53], "O20": [10.19, 10.76, 4.23], "O21": [3.3, 8.38, 7.54], "O22": [1.54, 9.89, 9.2], "O23": [3.86, 0.44, 8.86], "O24": [8.97, 5.85, 9.97], "O25": [3.76, -0.02, 6.11], "O26": [9.73, 0.83, 9.32], "O27": [2.49, 2.2, 0.4], "O28": [3.95, 6.12, 5.53], "O29": [7.35, 7.23, 4.54], "O30": [10.14, 4.3, 2.32], "O31": [4.91, 6.12, 2.88], "O32": [1.84, 1.92, 5.36], "O33": [6.5, 1.12, 7.86], "O34": [8.63, 6.58, 1.6], "O35": [1.5, 3.01, 2.9], "O36": [5.41, 2.82, 1.73], "O37": [4.01, 3.56, 3.97], "O38": [3.8, 2.98, 6.84], "O39": [7.75, 9.29, 2.17], "O40": [5.23, 10.65, 1.62], "O41": [3.5, 1.09, 3.16], "O42": [1.72, 4.1, 8.83], "O43": [4.67, 3.0, 9.84], "O44": [4.52, 8.79, 3.88], "O45": [7.25, 10.03, 5.17], "O46": [1.22, 1.34, 7.93], "O47": [6.4, 6.35, 9.11], "O48": [6.02, 8.67, 7.16], "O49": [8.35, 6.66, 7.02], "O50": [9.0, 1.54, 6.76], "O51": [5.23, 9.17, 9.79], "O52": [10.28, 2.73, 4.35], "O53": [3.89, 5.8, 8.02], "O54": [3.52, 7.13, 10.26], "O55": [10.76, 1.19, 1.8], "O56": [1.66, 10.2, 3.4], "O57": [9.75, 8.15, 5.33], "O58": [1.45, 4.71, 5.99], "O59": [1.88, 7.72, 5.15], "O60": [2.55, 10.08, 0.68], "O61": [0.76, 6.72, 7.92], "O62": [7.9, 1.26, 2.95], "O63": [10.71, 3.93, 10.73], "Sn64": [6.34, 3.48, 0.01], "Sn65": [9.3, 4.96, 0.64], "Sn66": [7.91, 8.45, 6.25], "Sn67": [0.55, 4.47, 4.11], "Sn68": [3.32, 6.93, 3.86], "Sn69": [8.88, 9.98, 9.74], "Sn70": [2.45, 6.61, 6.84], "Sn71": [6.51, 9.68, 0.46], "Sn72": [4.84, 7.52, 8.68], "Sn73": [3.37, 2.98, 2.11], "Sn74": [4.36, 6.45, 0.9], "Sn75": [10.35, 0.28, 7.44], "Sn76": [3.89, 1.79, 5.08], "Sn77": [1.74, 3.07, 7.1], "Sn78": [3.5, 9.91, 2.43], "Sn79": [8.72, 3.0, 3.04], "Sn80": [0.16, 5.34, 9.41], "Sn81": [0.42, 9.03, 4.6], "Sn82": [2.56, 10.3, 7.49], "Sn83": [0.66, 1.23, 3.84], "Zn84": [7.7, 5.4, 5.32], "Zn85": [4.86, 2.05, 8.22], "Zn86": [1.83, 8.23, 10.15], "Zn87": [8.21, 1.94, 8.58], "Zn88": [8.4, 10.45, 3.55], "Zn89": [10.22, 6.28, 6.47], "Zn90": [2.9, 3.63, 10.24], "Zn91": [9.32, 8.44, 1.23], "Zn92": [9.17, 6.95, 3.56], "Zn93": [4.89, 4.78, 6.7], "Zn94": [0.6, 2.69, 0.96], "Zn95": [7.25, 1.08, 6.02], "Zn96": [5.64, 4.38, 3.31], "Zn97": [5.23, 9.6, 5.56], "Zn98": [7.25, 6.86, -0.06], "Zn99": [0.74, 10.53, 1.01], "Zn100": [2.76, 0.31, 10.47], "Zn101": [5.98, 1.25, 2.86], "Zn102": [1.1, 6.97, 1.72], "Zn103": [6.34, 7.88, 3.04], "Zn104": [5.85, 10.46, 8.57], "Hf105": [7.85, 5.16, 8.32]}}, "gap_in_hse06_ev": 2.5, "gap_in_r2scan_ev": 1.29, "levels": [{"charges": "+1/0", "above_valence_edge_in_hse06_ev": 0.45, "below_conduction_edge_in_hse06_ev": 2.05, "above_valence_edge_in_r2scan_ev": -0.37, "notes_on_hse06": ["Here the spin changes on the atoms beside the Hf, and hardly on the Hf itself."]}, {"charges": "0/−1", "above_valence_edge_in_hse06_ev": null, "below_conduction_edge_in_hse06_ev": null, "notes_on_hse06": ["Here there is no value, as a carrier is spread over the cell at charge −1."]}], "vertical_levels": [{"from_charge": "+1", "to_charge": "0", "above_valence_edge_in_hse06_ev": 2.17, "below_conduction_edge_in_hse06_ev": 0.32}], "states_in_hse06": [{"charge": "+1", "unpaired_electrons": 1, "carriers": "on or beside the defect", "lowest_of_the_charges_tried_at_fermi_levels": "below 0.45 eV", "formation_energy_in_r2scan_ev": -5.29, "correction_included_in_hse06_ev": 0.23, "bonds_of_the_added_Hf": "O at 1.96, O at 2.00, O at 2.06, O at 2.08, O at 2.19, O at 2.19 Å", "atoms_with_most_spin": [{"atom": "O18", "spin": 0.7, "from_the_added_atom_angstrom": 2.2, "bonds": "Sn at 2.08, Hf at 2.19 Å"}, {"atom": "O24", "spin": 0.3, "from_the_added_atom_angstrom": 2.2, "bonds": "Sn at 2.05, Sn at 2.17, Hf at 2.19 Å"}], "other_minima": [{"uncorrected_energy_over_this_in_hse06_ev": -0.17, "unpaired_electrons": 1, "carriers": "some trapped elsewhere in the film"}, {"uncorrected_energy_over_this_in_hse06_ev": 0.23, "unpaired_electrons": 1}, {"uncorrected_energy_over_this_in_hse06_ev": 0.44, "unpaired_electrons": 1}], "unpaired_electrons_tried_in_either_method": [1], "starts": {"HSE06": 4, "r²SCAN": 13}, "largest_force_ev_per_angstrom": 0.025, "relaxed_positions_of_atoms_that_moved_over_0.15_angstrom": {"O18": [9.76, 4.52, 8.06], "O24": [9.13, 5.74, 9.81], "O34": [8.68, 6.55, 1.46], "Sn80": [0.33, 5.37, 9.45], "Zn89": [10.25, 6.53, 6.4], "Hf105": [7.68, 5.18, 8.27]}}, {"charge": "0", "unpaired_electrons": 0, "lowest_of_the_charges_tried_at_fermi_levels": "above 0.45 eV", "formation_energy_in_r2scan_ev": -5.66, "bonds_of_the_added_Hf": "O at 2.02, O at 2.03, O at 2.07, O at 2.09, O at 2.11, O at 2.17 Å", "unpaired_electrons_tried_in_either_method": [0], "starts": {"HSE06": 1, "r²SCAN": 7}, "largest_force_ev_per_angstrom": 0.018}, {"charge": "−1", "unpaired_electrons": 1, "carriers": "some spread over the cell", "bonds_of_the_added_Hf": "O at 2.02, O at 2.03, O at 2.06, O at 2.09, O at 2.10, O at 2.16 Å", "atoms_with_most_spin": [{"atom": "Sn77", "spin": 0.05, "from_the_added_atom_angstrom": 5.4, "bonds": "O at 1.98, O at 2.01, O at 2.02, O at 2.08, O at 2.11 Å"}], "other_minima": [{"uncorrected_energy_over_this_in_hse06_ev": 0.38, "unpaired_electrons": 1}], "unpaired_electrons_tried_in_either_method": [1], "starts": {"HSE06": 3, "r²SCAN": 7}, "largest_force_ev_per_angstrom": 0.02}]}